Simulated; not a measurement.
{"formula": "RbMgPO4·6H2O", "space_group": "Pmn2_1", "property": "dielectric response", "method": {"name": "r²SCAN perturbation theory for the field, and r²SCAN+rVV10 finite displacements for the vibrations, at 0 K", "program": "dft", "known_error": "In our tests against measurements, in r²SCAN, electronic permittivities of main-group and closed-shell compounds were typically 4% too high (65 crystals), but no tested crystal was molecular or hydrogen-bonded."}, "notes": ["The indices and the reflectance, at normal incidence, hold well below the gap and above the vibrations, and the polarisability is by Clausius and Mossotti's relation. A single permittivity is a mean over directions, and the single index and the reflectance follow from the mean electronic permittivity. The principal indices are listed lowest first, and the birefringence is their spread.", "Tensors have x along a and y in the plane of a and b, and a Born tensor is that of the atom at its site's listed position, with a row for each direction of the field. An element's sites are numbered in the structure's order.", "The listed frequencies are harmonic, at Γ and transverse, with each degenerate set given once, and a negative one is imaginary. Stability away from Γ wasn't calculated.", "The remaining notes are on the crystal's structure and ground state.", "The gap in r²SCAN+rVV10 is typically 20 to 30% too narrow, by our tests."], "caution": "Some of these results are doubtful; see the notes after them.", "values": {"static_permittivity": null, "electronic_permittivity": 2.27, "ionic_permittivity": null, "refractive_index": 1.51, "principal_refractive_indices": [1.504, 1.506, 1.507], "birefringence": 0.003, "reflectance_below_the_gap": 0.041, "electronic_polarisability_Å3_per_formula_unit": 16.4, "static_permittivity_tensor": null, "electronic_permittivity_tensor": [[2.26, 0, 0], [0, 2.27, 0], [0, 0, 2.27]], "born_charges_e": [{"site": "Rb", "mean": 1.22, "tensor": [[1.2, 0, 0], [0, 1.22, -0.05], [0, -0.07, 1.25]]}, {"site": "Mg", "mean": 2.03, "tensor": [[2.08, 0, 0], [0, 2.07, 0.03], [0, -0.04, 1.93]]}, {"site": "H1", "mean": 0.54, "tensor": [[0.38, 0, 0], [0, 0.64, 0.34], [0, 0.36, 0.6]]}, {"site": "H2", "mean": 0.73, "tensor": [[0.32, 0, 0], [0, 0.27, -0.26], [0, -0.15, 1.61]]}, {"site": "H3", "mean": 0.71, "tensor": [[1.29, 0.45, -0.46], [0.32, 0.43, -0.08], [-0.37, -0.1, 0.42]]}, {"site": "H4", "mean": 0.69, "tensor": [[0.33, -0.15, -0.24], [-0.11, 0.46, 0.4], [-0.16, 0.41, 1.28]]}, {"site": "H5", "mean": 0.68, "tensor": [[0.83, 0.36, 0.41], [0.33, 0.53, 0.31], [0.5, 0.4, 0.68]]}, {"site": "H6", "mean": 0.7, "tensor": [[0.85, 0.55, 0.23], [0.65, 0.85, 0.27], [0.19, 0.2, 0.39]]}, {"site": "H7", "mean": 0.7, "tensor": [[0.35, -0.34, -0.07], [-0.28, 1.37, 0.24], [-0.04, 0.18, 0.37]]}, {"site": "P", "mean": 3.24, "tensor": [[3.34, 0, 0], [0, 3.28, 0.08], [0, -0.02, 3.12]]}, {"site": "O1", "mean": -1.36, "tensor": [[-1.84, 0, 0], [0, -1.18, -0.03], [0, -0.01, -1.04]]}, {"site": "O2", "mean": -1.69, "tensor": [[-1.41, 0, 0], [0, -1.28, -0.31], [0, -0.33, -2.38]]}, {"site": "O3", "mean": -1.79, "tensor": [[-1.39, 0, 0], [0, -2.29, 0.31], [0, 0.3, -1.68]]}, {"site": "O4", "mean": -1.19, "tensor": [[-0.88, 0, 0], [0, -1.05, 0.03], [0, -0.02, -1.63]]}, {"site": "O5", "mean": -1.8, "tensor": [[-2.13, 0.42, 0.16], [0.5, -1.78, -0.28], [0.14, -0.34, -1.48]]}, {"site": "O6", "mean": -1.3, "tensor": [[-1.21, -0.05, 0.2], [-0.18, -1.69, 0.02], [0.15, -0.01, -1.0]]}, {"site": "O7", "mean": -1.25, "tensor": [[-1.2, -0.08, 0.27], [-0.09, -1.01, -0.05], [0.27, 0, -1.55]]}], "infrared_active_frequencies_cm-1": [32, 45, 47, 66, 66, 74, 85, 100, 107, 114, 124, 132, 139, 145, 151, 157, 169, 171, 182, 205, 219, 232, 235, 235, 238, 242, 250, 260, 274, 284, 287, 309, 321, 322, 334, 340, 350, 390, 393, 395, 405, 440, 447, 454, 477, 482, 493, 551, 556, 566, 575, 578, 588, 736, 755, 762, 777, 779, 802, 802, 831, 833, 833, 844, 853, 870, 904, 910, 910, 916, 931, 934, 937, 970, 973, 980, 984, 984, 986, 993, 994, 995, 1016, 1042, 1095, 1667, 1668, 1669, 1694, 1696, 1696, 1707, 1712, 1730, 1740, 2970, 2976, 3005, 3028, 3040, 3055, 3080, 3130, 3143, 3162, 3163, 3178, 3185, 3223, 3231, 3311, 3323, 3533, 3538], "permittivity_that_each_adds": null, "other_optical_frequencies_cm-1": [-24, 33, 68, 109, 137, 163, 179, 218, 249, 265, 318, 370, 427, 487, 561, 593, 727, 779, 804, 839, 846, 904, 906, 929, 995, 1023, 1679, 1686, 2971, 3029, 3091, 3147, 3238], "highest_polar_longitudinal_frequency_cm-1": 3550}, "structure": {"cell": {"a": 6.735, "b": 6.105, "c": 11.235}, "sites": [["Rb", "2a", 0, 0.1615, 0.0104], ["Mg", "2a", 0, 0.1063, 0.3579], ["H", "2a", 0, 0.6543, 0.3903], ["H", "2a", 0, 0.7641, 0.5201], ["H", "4b", 0.1188, 0.4864, 0.2376], ["H", "4b", 0.2032, 0.2897, 0.5456], ["H", "4b", 0.1762, 0.6922, 0.925], ["H", "4b", 0.1737, 0.9015, 0.7117], ["H", "4b", 0.2523, 0.8524, 0.2247], ["P", "2a", 0, 0.5194, 0.7218], ["O", "2a", 0, 0.421, 0.2774], ["O", "2a", 0, 0.5451, 0.8576], ["O", "2a", 0, 0.7483, 0.6616], ["O", "2a", 0, 0.7939, 0.4325], ["O", "4b", 0.1882, 0.3965, 0.6805], ["O", "4b", 0.2144, 0.0062, 0.2409], ["O", "4b", 0.2258, 0.2153, 0.4682]], "relaxed_in": "r²SCAN+rVV10", "starting_structure": "a measured one from the Crystallography Open Database"}, "ground_state": {"method": "r²SCAN+rVV10", "program": "dft", "energy_above_hull_meV_per_atom": 0, "magnetic_order": "none"}, "notes_on_the_results": {"notes": ["Light that passes straight through the layers has indices of 1.504 and 1.506, which differ by 0.002.", "The static permittivity is too unsure to count as a result. A polar vibration, at 32 cm⁻¹, is too near zero to tell whether the crystal would distort, since for such a vibration a real frequency under 32 cm⁻¹ can't be told from an imaginary one. As calculated, the static permittivity would be 10.0 along a, 5.71 along b and 6.34 along c, with a mean of 7.36.", "The lowest optical vibration's kinetic energy is 78% O, and the highest one's 94% H.", "By site, the lowest vibration's kinetic energy is 36% O4 and 12% O6.", "A proton lies in a short hydrogen bond, which harmonic vibrations describe poorly."]}, "run_times": {"this_property": ["r²SCAN+rVV10 finite-difference Γ-point phonons with their ground state (50 atoms, 24 k-points): 13 min on 16 vCPUs (Intel Xeon).", "r²SCAN DFPT permittivity and Born charges with their ground state (50 atoms, 24 k-points, further k-points of its own for the field's response): 55 s on 16 vCPUs (Intel Xeon).", "Together these used 3.8 vCPU-hours."]}}